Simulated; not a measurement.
{"formula": "TlPuTeO6", "space_group": "C2/m", "property": "magnetic ground state among collinear orders", "method": {"name": "r²SCAN", "program": "dft", "known_error": "On compounds of Ce, Yb and the actinides in our tests, it told rightly whether a magnet has a net moment or is an antiferromagnet in 29 of 41, and gave moments to 30 of 43 that have no magnetic order."}, "notes": ["The moments are spins alone, and a site's is that within a sphere whose radius is about 0.4 of its atom's shortest bond.", "A label such as O2 counts that element's sites, in the structure's order.", "The values with spin–orbit coupling rest on a further run, with no atom moved and the spins started along c. All the others leave it out. A small change in an actinide's spin doesn't show that the coupling matters little.", "A partly filled 5f shell has several states in r²SCAN, and a calculation can end in one that is up to 0.1 eV per atom above the lowest, with another gap and another ranking of the magnetic orders. An order of the 5f electrons can distort a crystal far more here than it really does: in our tests it strained a cubic one by 3.5%.", "The moments on plutonium are the spins alone, without the orbital moment, which opposes the spin and is usually as large or larger. The real moments on plutonium, and their order, may be quite different, or they may vanish.", "r²SCAN puts the filled 5f levels of plutonium too high and the empty ones too low, so the real gap may be much wider than r²SCAN's, as it was by 1.5 to 2 eV in our tests of three dioxides."], "caution": "Some of these results are doubtful; see the notes after them.", "structure": {"cell": {"a": 13.021, "b": 7.739, "c": 7.37, "beta": 124.35}, "sites": [["Tl", "4i", 0.3233, 0, 0.5361], ["Pu", "4e", 0.25, 0.25, 0], ["Te", "2a", 0, 0, 0], ["Te", "2c", 0, 0, 0.5], ["O", "4i", 0.06, 0, 0.3095], ["O", "4i", 0.3195, 0, 0.0804], ["O", "8j", 0.1215, 0.1758, 0.6633], ["O", "8j", 0.1207, 0.1767, 0.0779]], "relaxed_in": "r²SCAN", "starting_structure": "a calculated one from the Alexandria database"}, "values": {"magnetic_order": "antiferromagnetic", "kind_of_order_is_decided_in_this_method": true, "net_moment_μB_per_formula_unit": 0.0, "site_moments_μB": {"Pu": [2.71, -2.71], "O2": [0.11, -0.11]}, "with_spin_orbit": {"sizes_of_spin_moments_μB": {"Pu": 2.51}}, "without_it_on_the_same_k_points": {"sizes_of_spin_moments_μB": {"Pu": 2.71}}, "list_of_orders": [{"order": "the ground state's order (spins opposed in none of the Pu–Pu pairs at 3.86 Å, half at 6.52 Å and all at 7.37 Å)", "energy_meV_per_magnetic_atom": -12.1}, {"order": "spins opposed in all of the Pu–Pu pairs at 3.86 Å, half at 6.52 Å and all at 7.37 Å", "energy_meV_per_magnetic_atom": -1.4}, {"order": "parallel spins", "energy_meV_per_magnetic_atom": 0}, {"order": "spins opposed in half of the Pu–Pu pairs at 3.86 Å, half at 6.52 Å and all at 7.37 Å", "energy_meV_per_magnetic_atom": 0.2}]}, "ground_state": {"method": "r²SCAN", "program": "dft", "energy_above_hull_meV_per_atom": 70}, "notes_on_the_results": {"notes": ["By their coarse meshes of k-points, the list's energies can be several meV off.", "The crystal's relaxation began in space group Imma with 18 atoms in the primitive cell, and didn't keep that symmetry.", "Spins are parallel out to 3.87 Å, and opposed in half of the Pu–Pu pairs at 6.52 Å and in all at 7.37 Å.", "This is the lowest state found from nine collinear starts. The list's distances and energies, per Pu, are from rougher runs with fewer k-points, on the structure relaxed from parallel spins. With the two compared states relaxed and with the full k-points, this state lies 16.3 meV per Pu below parallel spins. The list leaves out further states, from +1.3 up.", "The ground state's band edges weren't searched for again with spin–orbit coupling, so its gap with that may be too wide."]}}